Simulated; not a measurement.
{"formula": "AgAu15In4", "space_group": "P4/mmm", "property": "orbital make-up of the electronic states", "method": {"name": "r²SCAN, with Löwdin's projections of the states", "program": "our DFT code", "known_error": "In our tests on 61 crystals, our DFT code and VASP agreed within 0.05 eV on a centre and 1 point on a share nine times in ten, but another choice of orbitals often changes a share by 10 to 60% of itself, and typically moves a centre by 0.1 eV, or by 0.3 for an early metal's d and 0.7 for a metal's p."}, "notes": ["Our DFT code projects the states on free atoms' orbitals, made orthogonal by Löwdin's method, and our own script averages over energy, so counts and shares are approximate.", "A shell's centre is the mean energy of the middle 80% of its filled states, over all its element's atoms, and its marks are the means around their 10% and 90% points. Its count includes its share of the bonds, so a formally empty shell has one too.", "Energies are from the Fermi level, and states are counted down to −12 eV, or −17 for In 5s and In 5p. A shell may have gaps between its marks, so its centre is a mean and needn't be a level. Weight in a distant band can pull a mark far out, and the centre too.", "Densities of states are of both spins, and are converged to about 5%, except beside narrow peaks and in dips. Those at the Fermi level are averaged over about 0.1 eV, so beside a steep edge they take in its tail.", "The rest of the states lies in shells that aren't named, such as most elements' outer s, or in no orbital, as between the atoms. Most metals' empty p shells aren't projected on, so their neighbours' counts and shares take in part of that weight.", "These states are calculated without spin–orbit coupling, which would split Au 5d and In 5p."], "structure": {"cell": {"a": 4.173, "c": 20.909}, "sites": [["Ag", "1a", 0, 0, 0], ["Au", "1c", 0.5, 0.5, 0], ["Au", "2e", 0, 0.5, 0.5], ["Au", "2h", 0.5, 0.5, 0.1981], ["Au", "2h", 0.5, 0.5, 0.3983], ["Au", "4i", 0, 0.5, 0.0973], ["Au", "4i", 0, 0.5, 0.2979], ["In", "2g", 0, 0, 0.196], ["In", "2g", 0, 0, 0.3992]], "relaxed_in": "r²SCAN", "starting_structure": "a calculated one from the Alexandria database"}, "values": {"filled_shells": {"Ag 4d": {"electrons_per_atom": 9.9, "centre_eV": -4.55, "lower_mark_eV": -6.3, "upper_mark_eV": -2.9}, "Au 5d": {"electrons_per_atom": 9.7, "centre_eV": -4.65, "lower_mark_eV": -6.4, "upper_mark_eV": -2.8}, "In 5s": {"electrons_per_atom": 1.3, "centre_eV": -6.24, "lower_mark_eV": -9.3, "upper_mark_eV": -1.3}, "In 5p": {"electrons_per_atom": 2.4, "centre_eV": -4.31, "lower_mark_eV": -7.7, "upper_mark_eV": -0.5}}, "states_at_the_fermi_level_per_eV_per_atom": 0.32, "mean_states_per_eV_per_atom_in_ranges_from_the_fermi_level": {"−1.5 to 0 eV": 0.31, "−0.3 to 0 eV": 0.33, "0 to 0.3 eV": 0.28, "0 to 1.5 eV": 0.29}, "shares_at_the_fermi_level_percent": {"In 5p": 29, "Au 5d": 23, "In 5s": 8, "Ag 4d": 1, "the rest": 38}, "states_at_the_fermi_level_per_eV_per_atom_of_its_element": {"Ag 4d": 0.041, "Au 5d": 0.1, "In 5s": 0.14, "In 5p": 0.47}}, "ground_state": {"method": "r²SCAN", "program": "our DFT code", "energy_above_hull_meV_per_atom": 20, "magnetic_order": "none"}, "notes_on_the_results": {"notes": ["Within 1.5 eV of the Fermi level the density of states, per eV and atom and averaged over about 0.1 eV, is highest (0.37) at −1.05 eV. Within 1.5 eV of the Fermi level it is lowest (0.15) at the lower end of that range."]}, "run_times": {"this_property": ["Our DFT code, r²SCAN single point with density of states (20 atoms, 243 k-points, 1,024-point k-mesh for the density of states): 34 s on 16 vCPUs (AMD EPYC)."]}}